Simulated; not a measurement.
{"formula": "Y3AlC", "space_group": "Pm-3m", "property": "plasma frequency and Fermi velocity", "method": {"name": "r²SCAN", "program": "The DFT code and BoltzTraP2 26.3.1", "known_error": "In our tests on 28 metals, its plasma frequencies missed the measured ones by 13% in the median and were mostly too high, most of all in the magnets Fe and FeSn, at 1.7 and 2.6 times the measured."}, "notes": ["BoltzTraP2 interpolated the bands from 1120 irreducible k-points. The sums over the Fermi surface are at 300 K, without spin–orbit coupling. The plasma frequency is Drude's, unscreened. All electrons are taken to have one mean free path λ, which isn't calculated. Correlations that make electrons heavier are left out."], "caution": "Some of these results are doubtful; see the notes after them.", "values": {"plasma_frequency_eV": 0.77, "rms_fermi_velocity_1e5_m_per_s": 2.49, "resistivity_times_mean_free_path_1e-16_ohm_m2": 220}, "structure": {"cell": {"a": 4.887}, "sites": [["Y", "3c", 0, 0.5, 0.5], ["Al", "1a", 0, 0, 0], ["C", "1b", 0.5, 0.5, 0.5]], "relaxed_in": "r²SCAN", "starting_structure": "a calculated one from the Materials Project"}, "ground_state": {"method": "r²SCAN", "program": "dft", "energy_above_hull_meV_per_atom": 0, "magnetic_order": "none"}, "notes_on_the_results": {"notes": ["In this method it has few carriers, whose number rests on a slight overlap of the bands, so these figures are only rough.", "The remaining notes are on the crystal's structure and ground state.", "The ground state's bands, in r²SCAN, touch or overlap only slightly, and that functional can close a real gap."]}, "run_times": {"this_property": ["r²SCAN single point with band energies, 7 runs (5 atoms, 500 k-points): from 2 s (bands at 40 k-points) to 13 s (bands at 320 k-points) on 4 vCPUs, summing to 53 s.", "r²SCAN single point with band energies, 2 runs (5 atoms, 500 k-points): 5 s (bands at 440 k-points) and 15 s (bands at 1,120 k-points) on 16 vCPUs.", "BoltzTraP2, band interpolation and Boltzmann transport, 5 runs (5 atoms, 8 bands): from 2 s (40 irreducible k-points) to 19 s (1,120 irreducible k-points) on 4 vCPUs (AMD EPYC), summing to 31 s.", "Together these used 11 vCPU-minutes."]}}